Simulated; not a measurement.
{"formula": "Co3Se4", "space_group": "Fd-3m", "property": "relaxed structure and formation energy", "method": {"name": "r²SCAN", "program": "dft", "known_error": "On compounds other than oxides and halides in our tests, it missed measured formation enthalpies by 0.06 eV per atom and volumes by 1.6% on average. Its competing phases and elements may have used any of our builds. Put on one zero, their energies agreed within 0.13 meV per atom in nine of ten, but about one magnetic run in fifty ended in another state."}, "notes": ["A learned potential took the relaxation's first steps, and DFT finished it. No distortion of lower symmetry was looked for, except any that an order of spins or orbitals brings, so the crystal may be unstable against one.", "The hull is built from a list of measured and predicted phases of these elements, in the same method. Most of those were relaxed by a learned potential and then loosely by DFT, which in a few left the potential's cell as it was.", "In our tests the cohesive energies of 22 transition metals missed by 0.4 eV per atom on average, and a compound carries its elements' errors in proportion.", "A label such as Co1 counts that element's sites, in the structure's order.", "The formation energy is relative to ferromagnetic fcc Co (lower in r²SCAN than its usual form) and trigonal Se.", "r²SCAN's large moments can open a gap in a chalcogenide or pnictide of Fe, Co or Ni that is really a metal, as FeSe is, though a real gap may also be over twice as wide.", "r²SCAN can choose the wrong magnetic order, or give one to a crystal that really has none."], "caution": "Some of these results are doubtful; see the notes after them.", "values": {"formation_energy_eV_per_atom": -0.339, "energy_above_hull_meV_per_atom": 0, "cohesive_energy_eV_per_atom": 3.81, "band_gap_eV": 0.34, "gap_is_direct": false, "least_direct_gap_eV": 0.58, "density_g_per_cm3": 6.58, "volume_Å3_per_atom": 17.77, "magnetic_order": "antiferromagnetic", "kind_of_order_is_decided_in_this_method": false, "net_moment_μB_per_formula_unit": 0.0, "dimensions_of_bonding": 3, "is_polar": false, "nearest_neighbours_Å": {"Co–Se": 2.37}, "neighbours": {"Co1": "4 Se at 2.37 Å [CoSe₄ tetrahedron]", "Co2": "6 Se at 2.38 Å [CoSe₆ octahedron, angles 84 to 96°]", "Se": "4 Co (1 at 2.37 and 3 at 2.38 Å)"}, "shortest_distances_of_other_pairs_Å": {"Co–Co": 3.53}, "lowest_mixture_of_other_formulas": [{"formula": "Co2Se3", "space_group": "P-31c", "share_of_atoms": 0.714, "formation_energy_eV_per_atom": -0.323, "structure_is_from": "OQMD"}, {"formula": "CoSe", "space_group": "F-43m", "share_of_atoms": 0.286, "formation_energy_eV_per_atom": -0.304, "structure_is_by_analogy": true}], "energy_above_that_mixture_meV_per_atom": -21}, "measured": ["Measured: density 6.17 g/cm³ (bornhardtite).", "Measured on Co0.75Se (alloy, γ): formation enthalpy -54.5 kJ/mol (298.15 K, recalculated from 700 K with estimated heat capacity, electrochemical cell EMF).", "Measured on Co0.75Se (alloy, γ): formation enthalpy -71.4 kJ/mol (873 K result recalculated to 298 K with estimated heat capacity, isopiestic vapour pressure).", "Measured on Co3Se4 (C2/m): volume 16.29 Å³/atom (diffraction)."], "structure": {"origin_choice": 2, "cell": {"a": 9.983}, "sites": [["Co", "8a", 0.125, 0.125, 0.125], ["Co", "16d", 0.5, 0.5, 0.5], ["Se", "32e", 0.2618, 0.2618, 0.2618]], "relaxed_in": "r²SCAN", "before_relaxation": {"source": "a calculated one from the Materials Project", "space_group": "Fd-3m", "origin_choice": 2, "cell": {"a": 9.972}, "sites": [["Co", "8a", 0.125, 0.125, 0.125], ["Co", "16d", 0.5, 0.5, 0.5], ["Se", "32e", 0.2618, 0.2618, 0.2618]]}}, "notes_on_the_results": {"notes": ["Through its 4 Se, Co1 shares corners with 12 Co (Co–Se–Co 121°). Through its 6 Se, Co2 shares edges with 6 Co, and corners with 6 Co (Co–Se–Co 121°).", "Another structure of this formula, a measured one (COD 9012803) in space group C2/m, lies 36 meV per atom above the crystal.", "The relaxed crystal is itself among the listed phases, one from the Materials Project, and the Materials Project or the COD lists a sample in its space group.", "The magnetic order is undecided, since the states that were compared may fill their orbitals differently.", "The band gap is indirect, from L to a point near k = (1, 0.08, 0.08). The least direct gap lies at a point near k = (1, 0.25, 0). Here k is in the reciprocal axes of the conventional cell."]}, "run_times": {"relaxation_and_ground_state": ["r²SCAN single point, 18 runs (14 atoms): from 7 s (6×6×6 k-mesh, light settings) to 61 s (4×4×4 k-mesh, spin-polarised, light settings) on 4 vCPUs, summing to 8.2 min.", "r²SCAN single point, 9 runs (spin-polarised, light settings): from 13 s (14 atoms, 6×6×6 k-mesh) to 58 s (28 atoms, 108 k-points) on 16 vCPUs (AMD EPYC), summing to 3.7 min.", "r²SCAN single point (14 atoms, 6×6×6 k-mesh, spin-polarised): 3 s on one H100 GPU.", "r²SCAN relaxation, 2 runs (14 atoms, spin-polarised): 36 s (6×6×6 k-mesh, 7 steps) and 54 s (4×4×4 k-mesh, 5 steps) on 4 vCPUs.", "r²SCAN single point with band energies, 3 runs (14 atoms, 6×6×6 k-mesh, spin-polarised): from 32 s (bands at 15 k-points) to 55 s (bands at 29 k-points) on 4 vCPUs, summing to 2.3 min.", "Together these used 1.8 vCPU-hours and 3 s of an H100."]}}